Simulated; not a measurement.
{"material": "amorphous SiO₂/largely crystalline HfO₂ with an oxide layer of 75% In and 25% La", "family": "dipole layers between amorphous silica and largely crystalline hafnia", "design": {"dopant": "La", "codopant": "In", "share": 75}, "added_cations_1e14_per_cm2": {"In": 5.44, "La": 1.81}, "method": "Learned potentials made this structure. NEP89 quenched the two films, and PET-MAD relaxed them, and then, with every mass set to 25 u, melted the middle of the stack at 5000 K, held it at 3200 K for 4.5 ps, cooled it to 1400 K in 9 ps and then to 100 K, and relaxed it. r²SCAN at 500 eV (PAW, Γ point, dipole correction) then relaxed it for up to 12 steps, towards 0.12 eV/Å. Atoms tagged 0 stayed where the potentials put them, and those tagged 2 moved as one body. The undoped stacks' and crystalline oxides' values were calculated beforehand in the DFT code, with the same PAW files. A threshold shift is the vacuum step of a blank, which is the same stack with a layer of HfO₂, less this stack's.", "check_against_measurements": "This method missed its check: for six elements, differences between mean shifts were 0.32 V off, where 0.25 was allowed and predicting no change gives 0.44. That supports a large change's direction, and not its size. The other quantities are unchecked. No measured shift was compared for In.", "limits": "There is no silicon channel, gate metal or fixed charge, and the layer was put at the interface by hand. The potentials have no explicit long-range electrostatics. PET-MAD's energies favour large dipoles more than r²SCAN's do, so it probably exaggerates differences between layers. The slab's free faces can set its gap. The melt's height is fixed by an assumed volume for each oxide, which the added thickness mostly repeats.", "note": "This is one small glass. Its step scatters from glass to glass by 0.6 to 1.2 V, depending on the layer, so only the mean of many is a prediction. A state's shares are as the DFT code divides it among the atoms, and another division would give other shares.", "zero_of_the_shifts": "The blank only adds HfO₂ to HfO₂, which should shift nothing, yet its vacuum step lies 0.26 ± 0.05 V from that of the stack with no layer, for an unknown cause. So the zero of these shifts is unsure by about that much, and those from the blank were mostly more negative than the measured ones. This layer's mean shift is negative from the blank and positive from the stack with no layer, so the calculation doesn't show which way it moves a threshold.", "threshold_shift_of_all_cells_V": {"mean": -0.252, "standard_error": 0.069, "cells": 127, "mean_from_the_stack_with_no_layer": 0.016}, "r2SCAN": {"vacuum_step_hafnia_less_silica_eV": -2.194, "slab_gap_eV": 3.111, "highest_filled_state_shares": {"Si": 0.04, "O": 0.96, "Hf": 0.0, "In": 0.0, "La": 0.01}, "lowest_empty_state_shares": {"Si": 0.03, "O": 0.56, "Hf": 0.06, "In": 0.34, "La": 0.01}, "threshold_shift_V": 0.112, "largest_force_left_eV_per_angstrom": 0.109, "dopants": {"In": {"effective_coordination_number": 5.01, "oxygen_bond_angstrom": 2.135, "share_of_its_oxygens_on_Si": 0.52, "share_of_its_oxygens_on_Hf": 0.48}, "La": {"effective_coordination_number": 5.84, "oxygen_bond_angstrom": 2.486, "share_of_its_oxygens_on_Si": 0.69, "share_of_its_oxygens_on_Hf": 0.31}}, "Si_O_Si_bridges": 40, "oxygens_on_one_Si": 16, "O_O_bonds": 0}, "structure_from_the_learned_potentials": {"cell_angstrom": [10.5, 10.5, 29.0], "elements": "Si Si Si O O Si O Si O O O O O Si O Si O Si O O O Si O O Si O O O O O Si Si Si O Si Si O Si O O O O Si O Si O O O O O Si Si O O O Si Si O O O Si O O Si O O O O O O O O Hf O O O Hf O O O O O O O O O O O Hf Hf O O O O Hf O Hf Hf Hf Hf Hf O O O O Hf O Hf O Hf Hf O O O O Hf O O Hf O Hf Hf Hf O O Hf Hf O Hf Hf O O O O Hf O O O O O O O O O In In In La O In O O O O O O O La O O O In In O", "tags": "10000010011110101010001000001111110011000001101000111111111011110110100012221221221222211111122111212121121212221121112221122111221221211122122111111111111111111111", "positions_angstrom": [[4.781, 5.084, 11.46], [4.351, 6.326, 8.764], [2.448, 8.462, 7.915], [2.838, 4.144, 6.075], [7.627, 9.33, 5.217], [5.653, 1.527, 7.664], [5.247, 0.672, 8.925], [7.677, 0.293, 5.912], [6.146, 0.677, 6.345], [6.899, 3.34, 18.799], [0.996, 4.731, 12.634], [4.081, 6.172, 10.37], [3.826, 5.412, 12.731], [7.079, 5.138, 6.017], [7.202, 9.575, 10.795], [1.261, 4.443, 6.325], [4.609, 3.574, 10.882], [0.442, 7.311, 6.266], [4.414, 9.477, 10.661], [1.574, 8.473, 6.532], [0.241, 3.421, 5.524], [9.214, 2.897, 5.84], [8.939, 5.16, 12.308], [8.537, 1.519, 5.181], [8.112, 7.9, 5.847], [5.745, 7.101, 8.606], [7.882, 7.853, 7.468], [10.353, 6.924, 7.716], [2.185, 3.856, 10.196], [8.423, 0.936, 14.531], [10.147, 7.416, 9.275], [8.76, 10.086, 10.627], [10.117, 4.04, 12.091], [0.515, 6.066, 10.028], [7.291, 6.694, 8.457], [4.309, 4.074, 6.753], [5.547, 8.411, 12.634], [9.55, 1.121, 13.339], [3.362, 9.729, 8.263], [4.557, 2.524, 7.066], [8.149, 4.062, 5.456], [8.451, 0.153, 7.329], [8.473, 1.536, 8.198], [9.68, 8.833, 10.099], [3.929, 0.047, 9.549], [7.405, 5.312, 7.609], [1.404, 8.243, 9.196], [3.285, 7.091, 7.829], [7.002, 2.208, 8.268], [9.685, 7.836, 5.413], [5.78, 9.648, 11.618], [1.515, 1.299, 15.165], [8.518, 6.703, 9.537], [5.697, 0.623, 12.248], [2.964, 2.463, 12.532], [1.63, 7.101, 15.27], [3.169, 2.762, 10.939], [8.894, 0.921, 9.662], [2.049, 1.32, 19.581], [4.376, 4.826, 8.188], [7.423, 5.156, 12.855], [7.282, 6.306, 14.035], [4.776, 3.068, 14.771], [0.794, 4.474, 9.561], [0.984, 4.418, 7.944], [3.095, 1.325, 10.144], [2.105, 8.277, 16.33], [9.368, 2.627, 7.438], [0.085, 6.907, 15.858], [7.318, 6.586, 5.283], [1.026, 5.926, 5.687], [5.529, 4.662, 5.828], [3.12, 10.019, 19.815], [3.766, 6.38, 21.997], [6.253, 1.134, 23.756], [3.766, 9.88, 21.998], [8.619, 2.815, 19.725], [6.295, 6.381, 21.799], [1.048, 6.376, 21.82], [4.114, 6.318, 18.265], [6.252, 4.632, 23.753], [3.453, 1.127, 23.817], [5.627, 10.224, 15.08], [8.693, 8.128, 23.819], [1.007, 4.627, 23.776], [6.253, 8.137, 23.749], [9.022, 2.874, 22.004], [1.598, 2.917, 15.315], [8.3, 9.82, 19.679], [5.508, 7.954, 18.439], [8.673, 4.399, 15.998], [9.946, 2.649, 18.232], [1.125, 0.761, 16.634], [6.295, 9.887, 21.795], [2.304, 6.378, 23.4], [7.345, 1.117, 19.825], [2.803, 6.127, 19.73], [6.834, 3.46, 15.444], [10.14, 1.125, 22.299], [0.43, 0.815, 18.458], [7.546, 9.879, 23.384], [1.481, 9.481, 18.893], [1.049, 9.879, 21.818], [4.418, 4.622, 20.218], [4.371, 2.808, 18.203], [2.304, 2.876, 23.399], [6.794, 9.942, 17.955], [10.137, 4.625, 22.302], [9.115, 6.711, 17.941], [7.545, 6.378, 23.386], [2.304, 9.878, 23.4], [9.022, 9.876, 22.002], [4.103, 8.159, 20.055], [4.248, 10.12, 18.133], [6.297, 2.877, 21.796], [3.251, 2.884, 19.867], [6.732, 1.752, 16.634], [9.779, 1.012, 20.211], [7.545, 2.875, 23.385], [3.453, 8.128, 23.816], [4.884, 4.63, 22.28], [5.422, 4.672, 18.225], [8.364, 6.565, 19.773], [1.05, 2.872, 21.817], [3.768, 2.879, 22.0], [7.422, 10.393, 15.943], [5.872, 1.316, 18.48], [7.872, 8.457, 15.597], [4.883, 8.132, 22.278], [4.885, 1.13, 22.279], [1.308, 6.561, 18.607], [1.009, 8.129, 23.776], [8.691, 4.625, 23.817], [9.458, 9.902, 17.982], [10.138, 8.128, 22.302], [6.624, 6.209, 18.719], [0.483, 0.772, 14.038], [9.613, 8.158, 20.193], [1.009, 1.129, 23.776], [8.695, 1.124, 23.818], [10.172, 3.709, 10.456], [9.023, 6.377, 22.007], [3.452, 4.629, 23.814], [9.232, 4.699, 20.171], [0.278, 8.128, 17.789], [4.576, 1.356, 13.706], [6.082, 7.987, 14.501], [2.03, 6.807, 11.764], [2.237, 5.595, 15.506], [3.72, 9.572, 16.147], [9.277, 0.087, 12.108], [6.333, 5.453, 11.669], [2.972, 0.552, 14.867], [2.029, 4.279, 19.218], [9.684, 2.651, 12.813], [5.158, 7.985, 16.416], [4.558, 1.115, 20.201], [0.513, 4.597, 17.136], [5.917, 4.898, 16.364], [7.063, 8.264, 19.824], [1.795, 7.638, 13.777], [2.872, 4.073, 14.095], [8.501, 6.454, 15.854], [7.101, 3.73, 13.515]]}, "structure_after_r2SCAN": {"cell_angstrom": [10.5, 10.5, 29.0], "elements": "Si Si Si O O Si O Si O O O O O Si O Si O Si O O O Si O O Si O O O O O Si Si Si O Si Si O Si O O O O Si O Si O O O O O Si Si O O O Si Si O O O Si O O Si O O O O O O O O Hf O O O Hf O O O O O O O O O O O Hf Hf O O O O Hf O Hf Hf Hf Hf Hf O O O O Hf O Hf O Hf Hf O O O O Hf O O Hf O Hf Hf Hf O O Hf Hf O Hf Hf O O O O Hf O O O O O O O O O In In In La O In O O O O O O O La O O O In In O", "tags": "10000010011110101010001000001111110011000001101000111111111011110110100012221221221222211111122111212121121212221121112221122111221221211122122111111111111111111111", "positions_angstrom": [[4.706, 5.053, 11.404], [4.351, 6.326, 8.764], [2.448, 8.462, 7.915], [2.838, 4.144, 6.075], [7.627, 9.33, 5.217], [5.653, 1.527, 7.664], [5.238, 0.688, 8.936], [7.677, 0.293, 5.912], [6.146, 0.677, 6.345], [6.477, 3.329, 18.521], [0.908, 4.678, 12.582], [4.03, 6.17, 10.342], [3.768, 5.416, 12.67], [7.079, 5.138, 6.017], [7.12, 9.536, 10.61], [1.261, 4.443, 6.325], [4.537, 3.54, 10.846], [0.442, 7.311, 6.266], [4.302, 9.522, 10.644], [1.574, 8.473, 6.532], [0.241, 3.421, 5.524], [9.214, 2.897, 5.84], [8.852, 5.091, 12.238], [8.537, 1.519, 5.181], [8.112, 7.9, 5.847], [5.745, 7.101, 8.606], [7.882, 7.853, 7.468], [10.353, 6.924, 7.716], [2.141, 3.91, 10.174], [8.273, 0.924, 14.431], [10.063, 7.372, 9.263], [8.684, 10.044, 10.537], [10.044, 3.991, 12.023], [0.445, 6.063, 10.022], [7.291, 6.694, 8.457], [4.309, 4.074, 6.753], [5.515, 8.329, 12.429], [9.39, 1.07, 13.228], [3.362, 9.729, 8.263], [4.557, 2.524, 7.066], [8.149, 4.062, 5.456], [8.451, 0.153, 7.329], [8.473, 1.536, 8.198], [9.658, 8.814, 10.036], [3.885, 0.09, 9.508], [7.405, 5.312, 7.609], [1.464, 8.217, 9.241], [3.285, 7.091, 7.829], [7.002, 2.208, 8.268], [9.685, 7.836, 5.413], [5.737, 9.626, 11.498], [1.338, 1.262, 14.979], [8.492, 6.68, 9.55], [5.711, 0.579, 12.183], [2.839, 2.4, 12.419], [1.424, 7.05, 15.085], [3.086, 2.762, 10.852], [8.895, 0.912, 9.648], [1.612, 1.307, 19.315], [4.376, 4.826, 8.188], [7.312, 5.077, 12.691], [7.082, 6.228, 13.846], [4.604, 3.034, 14.605], [0.744, 4.48, 9.539], [0.984, 4.418, 7.944], [3.004, 1.361, 10.015], [1.832, 8.238, 16.153], [9.368, 2.627, 7.438], [-0.163, 6.866, 15.555], [7.318, 6.586, 5.283], [1.026, 5.926, 5.687], [5.529, 4.662, 5.828], [2.685, 10.007, 19.491], [3.218, 6.374, 21.696], [5.706, 1.128, 23.455], [3.218, 9.874, 21.697], [8.195, 2.802, 19.406], [5.748, 6.375, 21.498], [0.501, 6.37, 21.519], [3.725, 6.291, 17.97], [5.705, 4.626, 23.452], [2.906, 1.12, 23.516], [5.429, 10.153, 14.916], [8.145, 8.122, 23.518], [0.46, 4.621, 23.475], [5.706, 8.131, 23.448], [8.475, 2.867, 21.703], [1.392, 2.878, 15.113], [7.856, 9.805, 19.375], [5.126, 7.925, 18.207], [8.466, 4.338, 15.778], [9.538, 2.614, 17.932], [0.892, 0.748, 16.44], [5.747, 9.881, 21.494], [1.757, 6.371, 23.098], [6.902, 1.108, 19.557], [2.395, 6.104, 19.409], [6.62, 3.392, 15.233], [9.593, 1.119, 21.998], [0.005, 0.806, 18.173], [6.998, 9.872, 23.083], [1.015, 9.468, 18.638], [0.502, 9.872, 21.517], [3.974, 4.596, 19.914], [3.984, 2.788, 17.869], [1.757, 2.87, 23.098], [6.378, 9.872, 17.747], [9.59, 4.619, 22.001], [8.715, 6.782, 17.644], [6.998, 6.372, 23.085], [1.757, 9.872, 23.099], [8.475, 9.87, 21.701], [3.657, 8.137, 19.769], [3.848, 10.086, 17.854], [5.75, 2.87, 21.495], [2.85, 2.864, 19.522], [6.495, 1.69, 16.438], [9.319, 0.979, 19.904], [6.998, 2.868, 23.084], [2.905, 8.121, 23.514], [4.336, 4.624, 21.979], [5.033, 4.66, 17.892], [7.969, 6.552, 19.46], [0.502, 2.866, 21.516], [3.221, 2.873, 21.699], [7.259, 10.335, 15.803], [5.465, 1.287, 18.187], [7.643, 8.418, 15.379], [4.336, 8.125, 21.977], [4.338, 1.124, 21.978], [0.894, 6.546, 18.333], [0.461, 8.123, 23.475], [8.144, 4.618, 23.516], [8.995, 9.944, 17.599], [9.591, 8.122, 22.0], [6.224, 6.172, 18.476], [0.329, 0.672, 13.873], [9.179, 8.178, 19.885], [0.462, 1.123, 23.475], [8.148, 1.118, 23.517], [10.12, 3.68, 10.385], [8.475, 6.371, 21.706], [2.904, 4.623, 23.513], [8.797, 4.681, 19.876], [-0.087, 8.12, 17.474], [4.454, 1.307, 13.546], [5.863, 7.921, 14.327], [2.046, 6.99, 11.551], [2.018, 5.549, 15.345], [3.47, 9.482, 15.857], [9.104, -0.004, 12.051], [6.27, 5.407, 11.481], [2.797, 0.547, 14.682], [1.629, 4.242, 18.857], [9.573, 2.593, 12.707], [4.867, 7.881, 16.181], [4.113, 1.108, 19.896], [0.22, 4.483, 16.772], [5.73, 4.89, 16.108], [6.648, 8.224, 19.605], [1.739, 7.619, 13.624], [2.66, 4.061, 13.888], [8.253, 6.397, 15.6], [6.942, 3.643, 13.314]]}, "run_times": ["melt and quench of 2 cells with the learned potential PET-MAD, 64 runs (164 atoms): 2,007 to 5,425 s each on 4 vCPUs (AMD EPYC, Intel Xeon).", "r²SCAN relaxation, 127 runs (164 atoms): 134 to 1,088 s each on 16 vCPUs (AMD EPYC, Intel Xeon).", "HSE06 single point, 4 runs (164 atoms): 428 to 749 s each on 16 vCPUs (AMD EPYC)."]}